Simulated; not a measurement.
{"formula": "Sr2LaFe3O9", "space_group": "P-3m1", "property": "relaxed structure and formation energy", "method": {"name": "r²SCAN+U (U = 2.5 eV on Fe)", "program": "dft", "known_error": "On oxides and halides with a U in our tests, it missed measured formation enthalpies by 0.03 eV per atom and volumes by 1% on average. Its competing phases and elements may have used any of our builds. Put on one zero, their energies agreed within 0.13 meV per atom in nine of ten, but about one magnetic run in fifty ended in another state."}, "notes": ["The hull is built from a list of measured and predicted phases of these elements, in the same method. Most of those were relaxed by a learned potential and then loosely by DFT, which in a few left the potential's cell as it was.", "The energies of the metals with a U, and of O₂, F₂ and Cl₂, each have a shift that is fitted to measured formation enthalpies.", "A label such as Fe1 counts that element's sites, in the structure's order.", "The formation energy is relative to fcc Sr (ferromagnetic in r²SCAN, unlike the real metal; the moments lower that metal by about 8 meV per Sr atom), double hcp La, Fe's fitted energy and O₂'s fitted energy.", "Our list of phases has no other structure of this formula, so none was compared.", "The relaxed crystal is itself among the listed phases, one from the Materials Project.", "Its gap is called direct or indirect in the zone of the magnetic cell, which is twice as large as the crystal's primitive cell and folds its bands.", "In our tests on oxides, the gap in r²SCAN with a U missed measured ones by 0.5 eV on average, and was about as often too wide as too narrow.", "r²SCAN+U can choose the wrong magnetic order, or give one to a crystal that really has none."], "caution": "Some of these results are doubtful; see the notes after them.", "structure": {"cell": {"a": 5.478, "c": 6.712}, "sites": [["Sr", "2d", "1/3", "2/3", 0.3353], ["La", "1a", 0, 0, 0], ["Fe", "1b", 0, 0, 0.5], ["Fe", "2d", "1/3", "2/3", 0.8296], ["O", "3e", 0.5, 0, 0], ["O", "6i", 0.1655, 0.8345, 0.675]], "relaxed_in": "r²SCAN+U (U = 2.5 eV on Fe)", "before_relaxation": {"source": "a calculated one from the Materials Project", "space_group": "P-3m1", "cell": {"a": 5.541, "c": 6.77}, "sites": [["Sr", "2d", "1/3", "2/3", 0.335], ["La", "1a", 0, 0, 0], ["Fe", "1b", 0, 0, 0.5], ["Fe", "2d", "1/3", "2/3", 0.8316], ["O", "3e", 0.5, 0, 0], ["O", "6i", 0.164, 0.836, 0.673]]}}, "values": {"formation_energy_eV_per_atom": -2.444, "energy_above_hull_meV_per_atom": 2, "band_gap_eV": 0.22, "gap_is_direct": false, "least_direct_gap_eV": 0.25, "density_g_per_cm3": 5.96, "volume_Å3_per_atom": 11.63, "magnetic_order": "antiferromagnetic", "kind_of_order_is_decided_in_this_method": false, "net_moment_μB_per_formula_unit": 0.0, "dimensions_of_bonding": 3, "is_polar": false, "nearest_neighbours_Å": {"Fe–O": 1.9, "La–O": 2.69, "Sr–O": 2.74}, "neighbours": {"Sr": "12 O (6 at 2.74, 3 at 2.75 and 3 at 2.78 Å) [SrO₁₂ cuboctahedron]", "La": "12 O (6 at 2.69 and 6 at 2.74 Å) [LaO₁₂ cuboctahedron]", "Fe1": "6 O at 1.96 Å [FeO₆ octahedron]", "Fe2": "6 O (3 at 1.90 and 3 at 1.95 Å) [FeO₆ octahedron]", "O1": "2 Fe at 1.95 Å (180° apart), 2 La at 2.74 Å and 2 Sr at 2.75 Å", "O2": "2 Fe at 1.90 and 1.96 Å (176° apart), 1 La at 2.69 Å and 3 Sr (2 at 2.74 and 1 at 2.78 Å)"}, "shortest_distances_of_other_pairs_Å": {"Sr–Fe": 3.32, "La–Fe": 3.36, "Sr–Sr": 3.86, "Fe–Fe": 3.86, "Sr–La": 3.88}, "lowest_mixture_of_other_formulas": [{"formula": "Sr3LaFe4O12", "space_group": "Im-3m", "share_of_atoms": 0.889, "formation_energy_eV_per_atom": -2.396, "structure_is_by_analogy": true}, {"formula": "LaFeO3", "space_group": "Pnma", "share_of_atoms": 0.111, "formation_energy_eV_per_atom": -2.848, "structure_is_from": "the Materials Project"}], "energy_above_that_mixture_meV_per_atom": 2}, "notes_on_the_results": {"notes": ["A learned potential took the relaxation's first steps, and DFT finished it. Its relaxation looked for no distortion of lower symmetry, except any that an order of spins or orbitals brings. A separate calculation of its harmonic phonons, in the same method, gave an imaginary mode. That may mean that the crystal would distort at 0 K, but in a metal or a magnet it can also be only an error of that calculation. These values are for the structure as given.", "Through its 12 O, Sr shares faces with 3 Sr, 3 La and 8 Fe, and corners with 9 Sr and 3 La. Through its 12 O, La shares faces with 6 Sr and 8 Fe, and corners with 6 Sr and 6 La. Through its 6 O, Fe1 shares faces with 6 Sr and 2 La, and corners with 6 Fe (Fe–O–Fe 176°). Through its 6 O, Fe2 shares faces with 5 Sr and 3 La, and corners with 6 Fe (Fe–O–Fe 176 to 180°).", "The magnetic order is undecided, since a last start reached a state below the one that is given, and no other orders were tried there.", "Relaxed from bonds that are long and short in turn from ion to ion, which the starting structure's symmetry forbids, the crystal reaches a state with opposed spins that lies 15.6 meV per Fe below the state that is given, with a gap of about 0.3 eV. That shifts atoms by up to 0.21 Å, and the gain includes any tilts or other moves that come with it. So it would distort, and the values are the undistorted crystal's.", "In its magnetic order, a distortion shifts atoms by up to 0.04 Å, which is averaged out in the structure that is given. Before that averaging, half of Fe2 has 6 O (3 at 1.89 and 3 at 1.90 Å) and half has 6 O (3 at 1.91 and 3 at 2.00 Å); Fe1 has 6 O (3 at 1.93 and 3 at 2.00 Å).", "Occupations of the d shells' natural orbitals, out of 1 for each spin, with U = 2.5 eV on Fe: Fe1, majority 1.00 × 3, 0.94 × 2 and minority 0.29 × 2, 0.13, 0.12 × 2; half of Fe2, majority 1.00 × 3, 0.82 × 2 and minority 0.34 × 2, 0.18 × 2, 0.17; half of Fe2, majority 1.00 × 3, 0.94 × 2 and minority 0.29 × 2, 0.13 × 2, 0.12.", "The electrons with a U may settle in several states, and this is the lowest that a search found in this cell."]}, "run_times": {"relaxation_and_ground_state": ["r²SCAN+U single point, 18 runs (spin-polarised): from 12 s (15 atoms, 72 k-points) to 69 s (30 atoms, 36 k-points, light settings) on 4 vCPUs (AMD EPYC), summing to 9.6 min.", "r²SCAN+U single point, 33 runs (spin-polarised): from 8 s (30 atoms, 72 k-points, light settings) to 1.9 min (30 atoms, 40 k-points) on 16 vCPUs, summing to 17 min.", "r²SCAN+U search for the lowest filling of the orbitals, 6 runs (spin-polarised, light settings): from 18 s (15 atoms, 18 k-points) to 4.6 min (30 atoms, 9 k-points) on 4 vCPUs (AMD EPYC), summing to 11 min.", "r²SCAN+U relaxation, 12 runs (spin-polarised): from 16 s (15 atoms, 288 k-points, 6 steps) to 8.2 min (30 atoms, 140 k-points, 14 steps) on 16 vCPUs (AMD EPYC), summing to 26 min.", "r²SCAN+U single point (15 atoms, 144 k-points, light settings): 13 s on 4 vCPUs (AMD EPYC).", "r²SCAN+U single point with band energies, 2 runs (30 atoms, 144 k-points, spin-polarised): 36 s (bands at 23 k-points) and 55 s (bands at 57 k-points) on 16 vCPUs (AMD EPYC).", "Together these used 13 vCPU-hours."]}}